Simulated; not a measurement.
{"formula": "Ba2Fe4AsP3", "space_group": "Amm2", "property": "magnetic moments under pressure", "method": {"name": "r²SCAN, from cells of slightly less and more volume with the shape and atoms relaxed, at 0 K", "program": "dft", "known_error": "In our tests of r²SCAN on three strongly magnetic metals, the net moment's fall with pressure was within 12% of the measured one in two of them, but three times too small in YFe₂, and in 29 crystals whose d ln m/d ln V was 1 or more, another meta-GGA found no magnetic order in half, and typically differed by a factor of two in the rest."}, "notes": ["The remaining notes are on the crystal's structure and ground state.", "r²SCAN puts the magnetic metals Cr, Fe and Co too low in energy beside many of their compounds, so one that has been made can seem unstable, most of all where that element is among its competing phases.", "In square sheets of Fe in tetrahedra, r²SCAN gives moments that are too large, and often a gap. Real crystals with such sheets are mostly metals, with smaller moments or, as in FeSe and LiFeAs, no magnetic order.", "r²SCAN can give a metal moments that are too large, or that the real one lacks, and can choose the wrong order."], "values": {"log_moment_slope_with_log_volume": 0.78, "hydrostatic_bulk_modulus_GPa": 62.5}, "structure": {"cell": {"a": 5.465, "b": 5.673, "c": 12.824}, "sites": [["Ba", "2a", 0, 0, -0.0005], ["Ba", "2b", 0.5, 0, 0.5], ["Fe", "8f", 0.2543, 0.2468, 0.2539], ["As", "2a", 0, 0, 0.647], ["P", "2a", 0, 0, 0.3487], ["P", "2b", 0.5, 0, 0.1552], ["P", "2b", 0.5, 0, 0.8503]], "relaxed_in": "r²SCAN", "starting_structure": "a calculated one from the Materials Project"}, "ground_state": {"method": "r²SCAN", "program": "dft", "energy_above_hull_meV_per_atom": 5, "magnetic_order": "antiferromagnetic"}, "notes_on_the_results": {"notes": ["With 2% less and more volume (steps of 0.02 in ln V), and the shape and atoms relaxed, in the same magnetic order, the pressure changes by +1.30 and −1.20 GPa, which is a bulk modulus of 62.5 GPa. Each 1% of volume changes a by 0.28%, b by 0.33% and c by 0.39%.", "The integral of the spin density's size, which is 1.22 μB per atom, changes by −1.62% when squeezed and by +1.49% when stretched, so d ln m/d ln V is 0.78."]}, "run_times": {"this_property": ["r²SCAN relaxation in a fixed cell, 6 runs (10 atoms, 504 k-points, spin-polarised): from 73 s (2 steps) to 2.7 min (3 steps) on 16 vCPUs (Intel Xeon), summing to 11 min."]}}